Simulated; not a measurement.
{"formula": "Hg2P3Cl", "space_group": "C2/c", "property": "point defect", "of": {"defect": "Br on Cl's site"}, "method": {"name": "r²SCAN supercell at one k-point, searched from several starting structures in PBEsol, corrected for its size, and set against HSE06's band edges", "program": "VASP 6.6.1, with our DFT code for the band edges and the permittivity, and pydefect 0.10.1 for the correction"}, "notes": ["Charges from +2 to −2 were calculated, in a supercell of 48 atoms whose images lie 10.2 Å apart. There, at one mean-value k-point, away from Γ, VASP relaxed 15 defect structures with PBEsol, and then, with r²SCAN, the best at each charge that the defect held. A relaxation stops, often at its first step in the second functional, once it is predicted to gain under 4 meV more in the first or 8 meV in the second, and that gain is counted. One that runs out of steps may have up to 50 meV left. The size correction (after Kumagai and Oba) uses a static permittivity of 17 to 22 by axis.", "Br₂ and Cl₂ are taken as no richer than at 1000 K and 1 bar, and all else is at 0 K.", "An electron that might trap itself beside it wasn't sought. Only the nearest neighbours are listed, so longer bonds may be left out.", "The remaining notes are on the crystal's structure and ground state.", "The gap in r²SCAN is typically 20 to 30% too narrow, by our tests."], "structure": {"cell": {"a": 7.902, "b": 8.888, "c": 7.697, "beta": 97.99}, "sites": [["Hg", "8f", 0.2238, 0.1352, 0.1673], ["P", "4e", 0, 0.306, 0.25], ["P", "8f", 0.117, 0.4426, 0.4736], ["Cl", "4e", 0, 0.8722, 0.25]], "relaxed_in": "r²SCAN", "starting_structure": "a calculated one from the Materials Project"}, "values": {"host_band_gap_eV": 1.74, "stable_charges": [0], "transition_levels": [], "formation_energy_with_fermi_level_at_valence_band_top_eV": {"0": 0.02}, "formation_energy_with_fermi_level_in_mid_gap_eV": 0.02, "growth_for_these_energies": {"favours_the_defect": "most", "chemical_potentials_from_elements_at_0_K_eV": {"Br": -1.08, "Cl": -1.49}, "in_equilibrium_with": ["solid Hg₂P₃Br from the Materials Project"]}}, "ground_state": {"method": "r²SCAN", "program": "our DFT code", "energy_above_hull_meV_per_atom": 0, "magnetic_order": "none"}, "notes_on_the_results": {"notes": ["Aligned by the mean electrostatic potential, HSE06's valence-band top lies 0.23 eV below r²SCAN's, and its conduction-band bottom 0.13 eV above r²SCAN's, whose gap is 1.39 eV with the supercell's settings. These values leave out spin–orbit coupling, which hardly changes the ground state's gap. Unless it is said below, a deep level stays put while those edges move, so its depth changes by that edge's shift.", "The defect is neutral at every Fermi level, with no level in the gap.", "At a charge of 0, it has 6 Hg at 3.06 to 3.52 Å and 2 P at 3.67 to 3.72 Å, where Cl had 6 Hg at 3.04 to 3.45 Å and 2 P at 3.71 to 3.74 Å."], "on_the_method": {"known_error": "This sort of defect wasn't checked systematically, but donors' levels deeper than 0.1 eV were 0.4 eV from measured ones on average, and anion vacancies' 0.6 eV; formation energies were 0.5 eV off for Schottky and Frenkel pairs, nearly all in halides, and a like calculation of neutral oxygen vacancies was 0.8 eV off."}}, "run_times": {"this_property": ["Our DFT code, r²SCAN single point (12 atoms, 36 k-points): 8 s on 4 vCPUs (AMD EPYC).", "Our DFT code, r²SCAN single point (12 atoms, 192 k-points): 7 s on 16 vCPUs (AMD EPYC).", "Our DFT code, HSE06 single point with band energies (12 atoms, 63 k-points, bands at 3 k-points): 2.4 min on 16 vCPUs (AMD EPYC).", "Our DFT code, r²SCAN single point with band energies (12 atoms, 75 k-points, bands at 4 k-points): 11 s on 4 vCPUs (AMD EPYC).", "Our DFT code, r²SCAN DFPT Γ-point phonons, permittivity and Born charges with their ground state (12 atoms, 60 k-points, further k-points of its own for the field's response): 69 s on 16 vCPUs (Intel Xeon).", "pydefect, finite-size charge corrections, 12 runs: 2 s each on 4 vCPUs (Intel Xeon), summing to 24 s.", "Its runs, timed or not, include those on the perfect crystal, and any on an element, but not those behind its hull of competing phases."]}}